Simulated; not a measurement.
{"formula": "CrTiSe4", "space_group": "P2/m", "property": "relaxed structure and formation energy", "method": {"name": "r²SCAN+rVV10", "program": "our DFT code", "known_error": "On layered crystals in our tests, it missed measured formation enthalpies by 0.08 eV per atom and volumes by 1.9% on average. Its competing phases and elements may have used any of our builds. Put on one zero, their energies agreed within 0.13 meV per atom in nine of ten, but about one magnetic run in fifty ended in another state."}, "notes": ["A learned potential took the relaxation's first steps, and DFT finished it. No distortion of lower symmetry was looked for, except any that an order of spins or orbitals brings, so the crystal may be unstable against one.", "The hull is built from a list of measured and predicted phases of these elements, in the same method. Most of those were relaxed by a learned potential and then loosely by DFT, which in a few left the potential's cell as it was.", "In our tests the cohesive energies of 22 transition metals missed by 0.4 eV per atom on average, and a compound carries its elements' errors in proportion.", "The states at the Fermi level are averaged over about 0.1 eV.", "A label such as Se1 counts that element's sites, in the structure's order.", "The formation energy is relative to antiferromagnetic bcc Cr, ω-Ti (lower in r²SCAN+rVV10 than its usual form) and trigonal Se.", "Our list of phases has no other structure of this formula, so none was compared.", "Without a U, r²SCAN+rVV10 can turn an insulating sulfide or selenide with moments into a metal, as r²SCAN did GaV₄S₈ in our tests, though most such metals had no gap in HSE06 either.", "r²SCAN+rVV10 can give a metal moments that are too large, or that the real one lacks, and can choose the wrong order."], "structure": {"cell": {"a": 5.997, "b": 3.54, "c": 5.967, "beta": 90.39}, "sites": [["Cr", "1a", 0, 0, 0], ["Ti", "1e", 0.5, 0.5, 0], ["Se", "2m", 0.3309, 0, 0.7446], ["Se", "2n", 0.1615, 0.5, 0.2491]], "relaxed_in": "r²SCAN+rVV10", "before_relaxation": {"source": "a calculated one, made by putting other elements into a structure from the Materials Project or the Crystallography Open Database and relaxing it with the learned potential PET-OMat", "space_group": "P2/m", "cell": {"a": 5.942, "b": 3.513, "c": 6.434, "beta": 90.15}, "sites": [["Cr", "1a", 0, 0, 0], ["Ti", "1e", 0.5, 0.5, 0], ["Se", "2m", 0.3304, 0, 0.7571], ["Se", "2n", 0.1598, 0.5, 0.2359]]}}, "values": {"formation_energy_eV_per_atom": -0.975, "energy_above_hull_meV_per_atom": 25, "cohesive_energy_eV_per_atom": 4.22, "band_gap_eV": 0.0, "states_at_fermi_level_per_eV_per_atom": 0.37, "unenhanced_sommerfeld_coefficient_mJ_per_K2_per_mol_of_atoms": 0.87, "density_g_per_cm3": 5.45, "volume_Å3_per_atom": 21.11, "magnetic_order": "ferromagnetic", "kind_of_order_is_decided_in_this_method": true, "net_moment_μB_per_formula_unit": 2.4, "dimensions_of_bonding": 2, "is_polar": false, "nearest_neighbours_Å": {"Cr–Se": 2.5, "Ti–Se": 2.52}, "neighbours": {"Cr": "6 Se (4 at 2.50 and 2 at 2.51 Å) [CrSe₆ octahedron, angles 87 to 93°]", "Ti": "6 Se (2 at 2.52 and 4 at 2.54 Å) [TiSe₆ octahedron]", "Se1": "1 Cr at 2.51 Å and 2 Ti at 2.54 Å", "Se2": "2 Cr at 2.50 Å and 1 Ti at 2.52 Å"}, "shortest_distances_of_other_pairs_Å": {"Cr–Ti": 3.48, "Cr–Cr": 3.54, "Ti–Ti": 3.54}, "lowest_mixture_of_other_formulas": [{"formula": "TiSe2", "space_group": "P-3m1", "share_of_atoms": 0.5, "formation_energy_eV_per_atom": -1.304, "structure_is_from": "the Materials Project"}, {"formula": "Cr2Se3", "space_group": "R-3", "share_of_atoms": 0.417, "formation_energy_eV_per_atom": -0.834, "structure_is_from": "the Materials Project"}, {"formula": "Se", "share_of_atoms": 0.083}], "energy_above_that_mixture_meV_per_atom": 25}, "repeats": [{"of": "relaxation and ground state", "report": ["VASP relaxed CrTiSe₄ again in r²SCAN+rVV10, from our DFT code's structure but with its own starting spins, with VASP's own PAW files and energies of the elements. Our DFT code's values are in brackets.", "It has space group P2/m, with a = 5.992 Å (5.997 Å), b = 3.538 Å (3.540 Å), c = 5.992 Å (5.967 Å), β = 90.29° (90.39°), and no atom shifted by more than 0.005 Å within the cell.", "Formation energy: −0.974 eV per atom (−0.975).", "Volume: 21.17 Å³ per atom (21.11).", "Gap: 0.00 eV (0.00).", "Net moment: 2.40 μB per formula unit (2.40).", "Largest site moment: 2.64 μB (2.64).", "Magnetism: undecided, since the lowest states are too close to rank with confidence. One has opposed spins and no net moment, and the results here are for another, which is ferromagnetic, with a net moment of 2.40 μB per formula unit (μ₀M = 0.220 T). The moments within atomic spheres, whose radii are about 0.4 of each atom's shortest bond and so grow with it, are Cr 2.64, Ti 0.06, Se1 −0.09, Se2 −0.12 μB.", "This is the lowest state found from 11 collinear starts. On the structure relaxed from parallel spins, rougher runs with fewer k-points give the states these energies in meV per Cr, by the share of Cr–Cr pairs that are opposed: parallel, 0; none at 3.54 Å and 1/4 at 5.99 Å, +7.8; none at 3.54 Å and half at 5.99 Å, +15.3; half at 3.54 Å and none at 5.99 Å, +34; all at 3.54 Å and half at 5.99 Å, +49. With each relaxed and with the full k-points, the best other state of short period (none at 3.54 Å and half at 5.99 Å) lies 10.3 meV per Cr higher. An order that turns over less often, as with two layers up and two down, or unevenly, as with one spin in four, lies closer to parallel spins, at +5.5 meV per Cr with the full k-points, but isn't counted as the best other state. The list leaves out further states, from +38 up."], "run_times": {"this_calculation": ["The learned potential PET-OMat, finite-difference Hessian to precondition DFT's relaxation, 5 runs: from 10 s (6 atoms) to 16 s (24 atoms) on 4 vCPUs, summing to 65 s."]}}], "notes_on_the_results": {"notes": ["Through its 6 Se, Cr shares edges with 2 Cr and 4 Ti. Through its 6 Se, Ti shares edges with 4 Cr and 2 Ti.", "The strongest bonds, judged by their lengths, form layers, and the shortest contact between those is Se–Se at 3.57 Å."]}, "run_times": {"relaxation_and_ground_state": ["Our DFT code, r²SCAN+rVV10 single point, 2 runs (6 atoms): 9 s (72 k-points, spin-polarised) and 10 s (350 k-points, light settings) on 4 vCPUs (AMD EPYC).", "Our DFT code, r²SCAN+rVV10 single point, 21 runs (spin-polarised, light settings): from 7 s (6 atoms, 350 k-points) to 21 s (24 atoms, 100 k-points) on 16 vCPUs (AMD EPYC), summing to 4.2 min.", "Our DFT code, r²SCAN+rVV10 relaxation, 8 runs (spin-polarised): from 17 s (12 atoms, 160 k-points, 2 steps) to 89 s (24 atoms, 168 k-points, 4 steps) on 16 vCPUs (AMD EPYC), summing to 5.1 min.", "Our DFT code, r²SCAN+rVV10 single point with band energies (6 atoms, 672 k-points, bands at 476 k-points, spin-polarised): 24 s on 16 vCPUs (AMD EPYC).", "Together these used 2.6 vCPU-hours."]}}